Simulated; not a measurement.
{"formula": "ScBeB4", "space_group": "Pbam", "property": "Bader charges", "method": {"name": "r²SCAN, with Bader's analysis of the density", "program": "our DFT code", "known_error": "In our tests on over 100 crystals, our DFT code's and VASP's mean charges of an element differed by 0.01 e in the median, and by about 0.3 e at most, in perchlorates, where our DFT code's match a calculation with all the electrons."}, "notes": ["Sites are numbered by element in the order of the structure's list, and are given only where an element's atoms differ by 0.05 e or more.", "A Bader charge is not an oxidation state: in a salt it's usually smaller, and in an alloy it also counts how the atoms share the space.", "Our own script averages the atoms' charges, and gives any maximum of the density on a bond between two like atoms of a non-metal or metalloid to those atoms.", "Electrons between the atoms, as in an electride, count as an atom's unless the density has a maximum there."], "structure": {"cell": {"a": 5.736, "b": 11.094, "c": 3.197}, "sites": [["Sc", "4g", 0.1271, 0.1509, 0], ["Be", "4g", 0.1332, 0.4137, 0], ["B", "4h", 0.0244, 0.6933, 0.5], ["B", "4h", 0.1135, 0.5473, 0.5], ["B", "4h", 0.1345, 0.9683, 0.5], ["B", "4h", 0.2119, 0.814, 0.5]], "relaxed_in": "r²SCAN", "starting_structure": "a calculated one from the Open Quantum Materials Database"}, "values": {"mean_charges_e": {"Sc": 1.68, "Be": 1.63, "B": -0.83}, "charges_of_unlike_sites_e": {"B1": -0.77, "B2": -0.97, "B3": -0.73, "B4": -0.84}, "mean_basin_volumes_Å3": {"Sc": 9.2, "Be": 2.0, "B": 9.9}}, "ground_state": {"method": "r²SCAN", "program": "our DFT code", "energy_above_hull_meV_per_atom": 0, "magnetic_order": "none"}, "run_times": {"this_property": ["Our DFT code, r²SCAN single point with Bader charges (24 atoms, 462 k-points): 37 s on 16 vCPUs (Intel Xeon)."]}}